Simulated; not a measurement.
{"formula": "Ba2Rh3PdSb4", "space_group": "P-4m2", "property": "electric field gradients and quadrupole couplings", "method": {"name": "r²SCAN", "program": "our DFT code", "known_error": "In our tests on 74 crystals, 83 quadrupole couplings of various elements lay typically 10% from the measured ones, and within 25% four times in five, though small ones can be far off."}, "notes": ["The gradients are for atoms at rest. Vzz is the tensor's principal value of largest size. A coupling is the size of eQVzz/h, for the isotope's tabulated quadrupole moment Q (Stone, IAEA, INDC(NDS)-0833, 2021). A site's number counts its element's sites in the structure's order.", "Spin–orbit coupling is left out, which can move the gradients at and beside Sb. In our tests it moved some heavy elements' by next to nothing, and Bi's in Bi₂Se₃ by over half.", "The gradient at Pd is what is left of large parts that cancel. In our repeats of gradients over 0.3 × 10²¹ V/m² that passed our other checks, our DFT code's and VASP's sizes differed by over a quarter at 3 of 36 sites of Pd and 12 of 55 of Pt."], "caution": "Some of these results are doubtful; see the notes after them.", "values": {"sites": {"Ba": {"Vzz_1e21_V_per_m2": 1.37, "asymmetry": 0.63, "isotope": "137Ba", "quadrupole_coupling_size_MHz": 7.83, "highest_NQR_line_MHz": 4.17}, "Rh1": {"Vzz_1e21_V_per_m2": 1.66, "asymmetry": 0.0}, "Rh2": {"Vzz_1e21_V_per_m2": -3.28, "asymmetry": 0.07}, "Pd": {"Vzz_1e21_V_per_m2": 3.77, "asymmetry": 0.0, "isotope": "105Pd", "quadrupole_coupling_size_MHz": 60.2, "highest_NQR_line_MHz": 18.1}, "Sb1": {"Vzz_1e21_V_per_m2": -19.5, "asymmetry": 0.0, "Vzz_axis": "along c", "isotope": "121Sb", "quadrupole_coupling_size_MHz": 256, "highest_NQR_line_MHz": 76.7}, "Sb2": {"Vzz_1e21_V_per_m2": -19.6, "asymmetry": 0.0, "Vzz_axis": "along c", "isotope": "121Sb", "quadrupole_coupling_size_MHz": 257, "highest_NQR_line_MHz": 77.2}, "Sb3": {"Vzz_1e21_V_per_m2": -1.52, "asymmetry": 0.5, "Vzz_axis": "at right angles to c", "isotope": "121Sb", "quadrupole_coupling_size_MHz": 20.0, "highest_NQR_line_MHz": 5.73}}}, "structure": {"cell": {"a": 4.733, "c": 10.491}, "sites": [["Ba", "2g", 0, 0.5, 0.2488], ["Rh", "1a", 0, 0, 0], ["Rh", "2g", 0, 0.5, 0.6176], ["Pd", "1b", 0.5, 0.5, 0], ["Sb", "1c", 0.5, 0.5, 0.5], ["Sb", "1d", 0, 0, 0.5], ["Sb", "2g", 0, 0.5, 0.8752]], "relaxed_in": "r²SCAN", "starting_structure": "a calculated one from the Alexandria database"}, "ground_state": {"method": "r²SCAN", "program": "our DFT code", "energy_above_hull_meV_per_atom": 29, "magnetic_order": "none"}, "notes_on_the_results": {"notes": ["By Löwdin's projections, Sb1's p orbital along the axis of Vzz holds 1.23 electrons, and the two across it 1.03 each on average; Sb2's p orbital along the axis of Vzz holds 1.23 electrons, and the two across it 1.03 each on average; Sb3's p orbital along the axis of Vzz holds 1.13 electrons, and the two across it 1.14 each on average. These counts move charge from anions to cations, so they compare only between sites with like neighbours, and to about 0.03 electron. In our tests such counts followed large changes of a gradient, but not always those of about 10%.", "At Ba, Rh1, Rh2 and Pd, a coarser mesh of k-points may change the gradient by up to a quarter, or by 0.04 × 10²¹ V/m² where it is small."]}, "run_times": {"this_property": ["Our DFT code, r²SCAN single point with electric field gradients (10 atoms, 1,690 k-points): 33 s on 16 vCPUs (AMD EPYC).", "Our DFT code, r²SCAN single point with electric field gradients (10 atoms, 768 k-points): 57 s on 4 vCPUs (AMD EPYC).", "Our DFT code, r²SCAN single point (10 atoms, 384 k-points): 47 s on 4 vCPUs (AMD EPYC).", "Together these used 16 vCPU-minutes."]}}